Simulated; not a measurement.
{"formula": "AgCu3In4Te8", "space_group": "P1", "property": "surface energy and band edges", "of": {"face": "(1 -1 1)", "terminations": ["3 Te, with 5 Te at 0.23 Å beneath it as cut", "AgCu3In4, with 5 Te at 0.81 Å beneath it as cut"]}, "method": {"name": "r²SCAN+rVV10 on a slab", "program": "dft"}, "notes": ["The cut breaks 2.9 In–Te (2.80 to 2.83 Å), 2.2 Cu–Te (2.56 to 2.58 Å) and 0.7 Ag–Te (2.76 Å) bonds per nm², for the two new faces together.", "The slab's two sides differ, so its energy and stress are their means, and any pair of numbers is in the order of the terminations.", "The slab is bare and stoichiometric. A learned potential (PET-OMat) chose its cut.", "The values leave out spin–orbit coupling.", "The remaining notes are on the crystal's structure and ground state.", "The ground state's two gaps alone don't show whether spin–orbit coupling has inverted the bands.", "r²SCAN+rVV10 puts Cu's and Ag's filled d levels too high, so such a compound's gap is typically 0.6 to 1.1 eV too narrow, and can close.", "With spin–orbit coupling a gap in r²SCAN+rVV10 is usually too narrow, unless the bands are inverted, so it needn't be nearer the real one than the gap without."], "caution": "Some of these results are doubtful; see the notes after them.", "structure": {"cell": {"a": 6.255, "b": 7.669, "c": 11.719, "alpha": 77.33, "beta": 74.52, "gamma": 65.94}, "sites": [["Ag", "1a", 0, 0, 0], ["Cu", "1a", -0.002, 0.5024, 0.4978], ["Cu", "1a", 0.7463, 0.1274, 0.3798], ["Cu", "1a", 0.7517, 0.6254, 0.8675], ["In", "1a", 0.2471, 0.3764, 0.1273], ["In", "1a", 0.2506, 0.8768, 0.6197], ["In", "1a", 0.5002, 0.2561, 0.7444], ["In", "1a", 0.4981, 0.7466, 0.2529], ["Te", "1a", 0.0875, 0.813, 0.4357], ["Te", "1a", 0.1013, 0.3305, 0.9322], ["Te", "1a", 0.3682, 0.2085, 0.5452], ["Te", "1a", 0.4005, 0.6872, 0.0475], ["Te", "1a", 0.6386, 0.064, 0.1994], ["Te", "1a", 0.6573, 0.5658, 0.6828], ["Te", "1a", 0.8674, 0.9218, 0.8163], ["Te", "1a", 0.8731, 0.4206, 0.3301]], "relaxed_in": "r²SCAN+rVV10", "starting_structure": "a calculated one from the Materials Project", "slab": {"atoms": 80, "thickness_A": 18.1, "surface_cell": {"a": 11.71, "b": 11.72, "gamma": 98.1}}}, "values": {"mean_surface_energy_J_per_m2": null, "ionisation_energy_eV": null, "electron_affinity_eV": null}, "ground_state": {"method": "r²SCAN+rVV10", "program": "dft", "energy_above_hull_meV_per_atom": 2, "magnetic_order": "none"}, "notes_on_the_results": {"notes": ["As cut, the slab seems to have an electric field inside, from a polar cut or from charge that passes between its sides, and it wasn't relaxed. Another termination of this face needn't have one. Such a field tilts a slab's levels, and makes its energy depend on its thickness. So its figures are unreliable, and none is given as a value."], "on_the_method": {"known_error": "None applies, since it gives no value."}}, "run_times": {"this_property": ["The learned potential PET-OMat, first guess at the structure, which DFT may not use (16 atoms): 7 s on 4 vCPUs (AMD EPYC).", "The learned potential PET-OMat, screening and relaxations of candidate slabs, 5 runs (at most 128 atoms): from 87 s (1 face) to 6.0 min (20 faces) on 16 vCPUs (AMD EPYC), summing to 13 min.", "r²SCAN+rVV10 single point, 31 runs: from 21 s (16 atoms, 80 k-points) to 12 min (128 atoms, 15 k-points, cell with vacuum) on 16 vCPUs, summing to 1.7 h.", "r²SCAN+rVV10 single point, 2 runs (16 atoms): 85 s (64 k-points) and 2.5 min (96 k-points) on 4 vCPUs (Intel Xeon).", "r²SCAN+rVV10 relaxation in a fixed cell, 8 runs (cell with vacuum): from 73 s (48 atoms, 6 k-points, 5 steps) to 6.7 min (128 atoms, 4 k-points, 7 steps) on 16 vCPUs (AMD EPYC), summing to 27 min.", "r²SCAN+rVV10 single point with band energies, 6 runs: from 15 s (16 atoms, 40 k-points, bands at 1 k-point) to 11 min (128 atoms, 6 k-points, bands at 10 k-points, cell with vacuum) on 16 vCPUs (AMD EPYC), summing to 33 min.", "HSE06 single point with band energies (16 atoms, 32 k-points, bands at 3 k-points): 53 s on 32 vCPUs (AMD EPYC).", "HSE06 single point (16 atoms, 32 k-points): 6.6 min on 32 vCPUs (AMD EPYC).", "HSE06 single point, 2 runs (48 atoms, 6 k-points, cell with vacuum): 9.2 to 15 min each on 16 vCPUs.", "Together these used 58 vCPU-hours.", "These runs were for 8 cuts of its faces together."]}}